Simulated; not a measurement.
{"formula": "Y4RuBi", "space_group": "C2/c", "property": "Bader charges", "method": {"name": "r²SCAN, with Bader's analysis of the density", "program": "our DFT code", "known_error": "In our tests on over 100 crystals, our DFT code's and VASP's mean charges of an element differed by 0.01 e in the median, and by about 0.3 e at most, in perchlorates, where our DFT code's match a calculation with all the electrons."}, "notes": ["A Bader charge is not an oxidation state: in a salt it's usually smaller, and in an alloy it also counts how the atoms share the space.", "Our own script averages the atoms' charges, and gives any maximum of the density on a bond between two like atoms of a non-metal or metalloid to those atoms.", "Electrons between the atoms, as in an electride, count as an atom's unless the density has a maximum there.", "The values leave out spin–orbit coupling."], "caution": "The crystal's structure or ground state is in some doubt; see the notes after the results.", "values": {"mean_charges_e": {"Y": 1.22, "Ru": -2.8, "Bi": -2.06}, "mean_basin_volumes_Å3": {"Y": 22.5, "Ru": 34.4, "Bi": 47.9}}, "structure": {"cell": {"a": 9.063, "b": 13.478, "c": 6.239, "beta": 115.37}, "sites": [["Y", "8f", 0.109, 0.1689, 0.0698], ["Y", "8f", 0.2256, 0.4306, 0.3414], ["Ru", "4e", 0, 0.0002, 0.25], ["Bi", "4e", 0, 0.627, 0.25]], "relaxed_in": "r²SCAN", "starting_structure": "a calculated one from the Alexandria database"}, "ground_state": {"method": "r²SCAN", "program": "our DFT code", "energy_above_hull_meV_per_atom": 50, "magnetic_order": "ferromagnetic", "kind_of_order_is_decided_in_this_method": false}, "notes_on_the_results": {"notes": ["The remaining notes are on the crystal's structure and ground state.", "The magnetic order is undecided, since no order with opposed spins was tried. DFT often gives a metal weak moments that the real one lacks, so this one's may not be real."]}, "run_times": {"this_property": ["Our DFT code, r²SCAN single point with Bader charges (12 atoms, 288 k-points, spin-polarised): 10 min on 16 vCPUs (AMD EPYC)."]}}